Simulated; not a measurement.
{"formula": "Rb3Pr2BiS6", "space_group": "C2/m", "property": "Bader charges", "method": {"name": "r²SCAN+rVV10, with Bader's analysis of the density", "program": "our DFT code", "known_error": "In our tests on ten compounds of lanthanides with 4f in the core, our DFT code's charge on the lanthanide was 0.03 to 0.08 e higher than VASP's, and no other element's differed by more."}, "notes": ["A Bader charge is not an oxidation state: in a salt it's usually smaller, and in an alloy it also counts how the atoms share the space.", "Our own script averages the atoms' charges, and gives any maximum of the density on a bond between two like atoms of a non-metal or metalloid to those atoms.", "The values leave out spin–orbit coupling.", "The remaining notes are on the crystal's structure and ground state.", "Pr is calculated as trivalent, with its 4f electrons held in the core, so their moment and levels are left out. Its PAW file is pslibrary's, regenerated with an added f projector that was set by agreement with VASP.", "The gap in r²SCAN+rVV10 is usually too narrow, but the 4f levels that are left out, above all Pr's and Tb's, can really lie inside a wide gap, and make the real one narrower still.", "With spin–orbit coupling a gap in r²SCAN+rVV10 is usually too narrow, so it needn't be nearer the real one than the gap without.", "The ground state's values with spin–orbit coupling are our DFT code's without it, plus the changes that VASP finds in r²SCAN, since our DFT code can't add it with our PAW files that hold 4f electrons in the core."], "caution": "The crystal's structure or ground state is in some doubt; see the notes after the results.", "structure": {"cell": {"a": 7.275, "b": 12.602, "c": 8.006, "beta": 107.63}, "sites": [["Rb", "2a", 0, 0, 0], ["Rb", "4g", 0, 0.3341, 0], ["Pr", "4h", 0, 0.1667, 0.5], ["Bi", "2d", 0, 0.5, 0.5], ["S", "4i", 0.2364, 0, 0.7018], ["S", "8j", 0.2328, 0.3346, 0.702]], "relaxed_in": "r²SCAN+rVV10", "starting_structure": "a calculated one from the Alexandria database"}, "values": {"mean_charges_e": {"Rb": 0.8, "Pr": 1.97, "Bi": 1.38, "S": -1.29}, "mean_basin_volumes_Å3": {"Rb": 27.9, "Pr": 20.1, "Bi": 22.5, "S": 33.9}}, "ground_state": {"method": "r²SCAN+rVV10", "program": "our DFT code", "energy_above_hull_meV_per_atom": 0, "magnetic_order_without_4f_moments": "none"}, "notes_on_the_results": {"notes": ["The remaining notes are on the crystal's structure and ground state.", "The ground state's band edges weren't searched for again with spin–orbit coupling, so its gap with that may be too wide."]}, "run_times": {"this_property": ["Our DFT code, r²SCAN+rVV10 single point with Bader charges (12 atoms, 108 k-points): 19 s on 16 vCPUs (Intel Xeon)."]}}